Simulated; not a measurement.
{"formula": "SrBe3O4", "space_group": "P-62c", "property": "elastic stiffness", "method": {"name": "r²SCAN, from the stresses under strains of about 1% with the atoms relaxed, at 0 K", "program": "dft", "known_error": "In our tests of r²SCAN on semiconductors and insulators without moments, the bulk modulus was typically 6% from the measured one (167 crystals), and the shear modulus 4%, mostly too high (57)."}, "notes": ["The constants are the independent ones, in Voigt's notation, with x along a and y in the plane of a and b.", "The first three moduli are a polycrystal's, as Hill's means of Reuss's and Voigt's bounds, and they give the sound speeds and the Debye temperature. The hydrostatic bulk modulus is a single crystal's, in the limit of zero pressure. The minimum conductivity is Cahill's estimate of what vibrations alone would carry in the same solid fully disordered, at high temperature, and isn't the crystal's.", "An elastically stable crystal can still have unstable vibrations.", "The remaining notes are on the crystal's structure and ground state.", "The gap in r²SCAN is typically 20 to 30% too narrow, by our tests."], "structure": {"cell": {"a": 4.587, "c": 8.917}, "sites": [["Sr", "2c", "1/3", "2/3", 0.25], ["Be", "2a", 0, 0, 0], ["Be", "4f", "1/3", "2/3", 0.5711], ["O", "2d", "2/3", "1/3", 0.25], ["O", "6g", 0.3344, 0, 0]], "relaxed_in": "r²SCAN", "starting_structure": "a measured one from the Crystallography Open Database"}, "values": {"bulk_modulus_GPa": 148, "shear_modulus_GPa": 84.9, "young_modulus_GPa": 214, "poisson_ratio": 0.26, "elastically_stable": true, "elastic_constants_GPa": {"C11": 312, "C12": 100, "C13": 50.8, "C33": 307, "C44": 53.6}, "density_g_per_cm3": 3.65, "hydrostatic_bulk_modulus_GPa": 147, "bulk_modulus_bounds_GPa": [147, 148], "shear_modulus_bounds_GPa": [78.6, 91.1], "universal_anisotropy_index": 0.8, "bulk_over_shear_modulus": 1.74, "young_moduli_along_x_y_z_GPa": [275, 275, 295], "linear_compressibilities_along_x_y_z_per_TPa": [2.11, 2.11, 2.56], "longitudinal_sound_speed_km_per_s": 8.45, "transverse_sound_speed_km_per_s": 4.82, "mean_sound_speed_km_per_s": 5.36, "debye_temperature_K": 737, "minimum_lattice_thermal_conductivity_W_per_m_K": 2.1}, "ground_state": {"method": "r²SCAN", "program": "dft", "energy_above_hull_meV_per_atom": 0, "magnetic_order": "none"}, "run_times": {"this_property": ["r²SCAN relaxation in a fixed cell for the elastic constants, 3 runs (16 atoms, 196 k-points): from 5 s to 11 s (both of those: 3 steps) on 16 vCPUs (AMD EPYC), summing to 24 s.", "r²SCAN relaxation in a fixed cell for the elastic constants, 2 runs (16 atoms, 196 k-points, 4 steps): 3 to 4 s each on one H100 GPU.", "Together these used 6.4 vCPU-minutes and 7 s of an H100."]}}